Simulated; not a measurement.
{"formula": "KY3F10", "space_group": "Fm-3m", "property": "lattice thermal conductivity", "of": {"temperature_K": 600}, "method": {"name": "the phonons' Boltzmann equation with three-phonon, four-phonon and isotope scattering, and wave-like tunnelling between branches, on forces from r²SCAN", "program": "The DFT code, phono3py 4.13 and FourPhonon 1.3, with our own scripts for the force constants", "known_error": "In our tests near 300 K, some in PBEsol, crystals that were too anharmonic for this method or had imaginary modes came out at 0.3 to 4 times the measured value."}, "notes": ["An element's sites are numbered in the order in which the structure lists them.", "Wavevectors q are in the reciprocal axes of the conventional cell.", "The remaining notes are on the crystal's structure and ground state.", "The gap of a halide in r²SCAN is typically 25 to 35% too narrow, by our tests."], "caution": "Some of these results are doubtful; see the notes after them.", "structure": {"cell": {"a": 11.54}, "sites": [["K", "8c", 0.25, 0.25, 0.25], ["Y", "24e", 0.2599, 0, 0], ["F", "32f", 0.3879, 0.3879, 0.3879], ["F", "48h", 0, 0.1659, 0.1659]], "relaxed_in": "r²SCAN", "starting_structure": "a measured one from the Crystallography Open Database"}, "values": {"conductivity_W_per_m_K": null}, "ground_state": {"method": "r²SCAN", "program": "dft", "energy_above_hull_meV_per_atom": 0, "magnetic_order": "none"}, "notes_on_the_results": {"notes": ["The conductivity isn't settled, since at 600 K the calculated widths of its phonons are on average 9.1% of their frequencies, and we trust this perturbation theory only up to 8%. The fitted force constants give no imaginary phonon.", "The solution itself came to 1.56 W/(m K), as a mean over directions. That and the figures below may be far off, and count as no values. In our tests, crystals that were too anharmonic mostly came out at 0.4 to 0.9 times their measured conductivities, but CuI at 4 times. The force constants were fitted to the forces in 28 randomly displaced supercells, with Born charges found by perturbation theory with r²SCAN.", "The heat capacity is 2.91 MJ/(m³ K). In displacements as large as classical thermal motion's, the cubic forces are 25% of the harmonic ones. The strongest bonds set that figure, which says little of a loosely held atom. Over all the modes, most of which carry little heat, the phonons' widths are on average 9.1% of their frequencies. Four-phonon collisions make 23% of the scattering of those that carry the heat.", "Half of the heat is carried by phonons below 56 cm⁻¹, and nine tenths below 195, in a spectrum that reaches 554 and whose widest gap runs from 432 to 492. Half is carried by free paths of over 11 nm, in modes that hold 0.47% of the heat capacity. Half is carried by phonons that are faster than 2.9 km/s, and half by those that live longer than 2.5 ps. These medians follow whichever modes still carry the heat, so more scattering can raise them.", "By frequency, 44% of the heat is carried below 50 cm⁻¹, and from there, in steps of 25 cm⁻¹, the shares are 32, 3, 4, 3, 2, 2, 3 and 2%, with 5% above 250. By branch, counted from the lowest at each wavevector, the first 6 carry 29, 32, 10, 6, 0 and 0%, and the other 78 together 22%.", "These are the 8 modes with the largest shares of the heat on this mesh of 125 wavevectors, each with its number of equivalent wavevectors, its frequency, speed and lifetime, and their joint share: branch 1 at q = (1/5, 1/5, 1/5), ×8, 31 cm⁻¹, 2.9 km/s, 12 ps, 14.0%; branch 2 at q = (1/5, 1/5, 1/5), ×8, 31 cm⁻¹, 2.9 km/s, 12 ps, 14.0%; branch 3 at q = (1/5, 1/5, 1/5), ×8, 59 cm⁻¹, 5.4 km/s, 2.2 ps, 8.7%; branch 4 at q = (2/5, 0, 0), ×6, 66 cm⁻¹, 5.3 km/s, 2.1 ps, 5.7%; branch 1 at q = (2/5, 2/5, 0), ×12, 49 cm⁻¹, 2.6 km/s, 5.0 ps, 5.5%; branch 2 at q = (3/5, 1/5, 1/5), ×24, 60 cm⁻¹, 2.7 km/s, 2.5 ps, 5.4%; branch 2 at q = (2/5, 0, 0), ×6, 38 cm⁻¹, 3.0 km/s, 6.0 ps, 5.2%; branch 1 at q = (2/5, 0, 0), ×6, 38 cm⁻¹, 3.0 km/s, 6.0 ps, 5.2%. The modes nearest Γ also stand for the longer waves that the mesh misses, so their shares, and those of the lowest frequencies, depend on the mesh. The four-phonon rates are sampled at random, so the lifetime and share of a mode that is scattered mostly that way can be far off.", "It would be 22% higher without four-phonon scattering, the same with one isotope of each element, and the same by relaxation times. Tunnelling between modes gives 42% of it, or 0.65 W/(m K), which is left out of the shares of the heat above. Our own correction for the longest sound waves, which phono3py's mesh samples poorly, gives 14% of the conductivity. In grains of 100 nm, whose walls scatter every phonon, it is 1.42 W/(m K), or 91% as much. That includes 0.65 W/(m K) of tunnelling, which was calculated again with the walls' scattering added to the modes' widths. Of the heat in those grains, tunnelling aside, half is carried below 57 cm⁻¹ and nine tenths below 207, and the lowest three branches carry 67%. Tunnelling isn't calculated again for the mean values without four-phonon scattering and with one isotope of each element, but is held at 0.65 W/(m K).", "By the fitted force constants, the lowest optical mode at Γ is 67 cm⁻¹, with 53% of its kinetic energy on Y and 47% on F (43% on F2); and the lowest mode of the waves that double the cell, at X, is 60 cm⁻¹, moving the atoms mostly across the wavevector, with 53% of its kinetic energy on Y and 47% on F (40% on F2). A mode can be low because its atoms are heavy, so these shares needn't show which atom is held most loosely.", "At 600 K its phonons are strongly damped. Heat then also shifts their frequencies, which is left out, and can change the value by a third or more.", "A separate calculation of its harmonic spectrum, by frozen waves, found no imaginary mode at its own wavevectors."]}, "run_times": {"this_property": ["Drawing of randomly displaced supercells: 2 s on 4 vCPUs (AMD EPYC).", "r²SCAN single point, 32 runs: from 9 s (84 atoms, 4 k-points) to 40 s (140 atoms, 2×2×2 k-mesh) on 16 vCPUs (AMD EPYC), summing to 8.4 min.", "r²SCAN DFPT permittivity and Born charges with their ground state (28 atoms, 3×3×3 k-mesh, further k-points of its own for the field's response): 13 s on 16 vCPUs (AMD EPYC).", "phono3py and FourPhonon, phonon Boltzmann transport with three-phonon scattering and randomly sampled four-phonon processes, after a fit of force constants to given forces (28 atoms, 125 three-phonon q-points): 72 s on 16 vCPUs (AMD EPYC).", "Together these used 2.6 vCPU-hours."]}}